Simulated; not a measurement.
{"formula": "Bi2MgO5", "space_group": "P2_1/c", "property": "electric field gradients and quadrupole couplings", "method": {"name": "r²SCAN", "program": "dft", "known_error": "In our tests on 74 crystals, 83 quadrupole couplings of various elements lay typically 10% from the measured ones, and within 25% four times in five, though small ones can be far off."}, "notes": ["The gradients are for atoms at rest. Vzz is the tensor's principal value of largest size. A coupling is the size of eQVzz/h, for the isotope's tabulated quadrupole moment Q (Stone, IAEA, INDC(NDS)-0833, 2021, and for Bi arXiv:2503.19488). A site's number counts its element's sites in the structure's order. The gradients are calculated with harder PAW data than usual, which can change the gradients at elements other than Bi by about a tenth.", "Spin–orbit coupling is left out, which can move the gradients at and beside Bi. In our tests it moved some heavy elements' by next to nothing, and Bi's in Bi₂Se₃ by over half.", "The remaining notes are on the crystal's structure and ground state.", "The gap in r²SCAN is typically 20 to 30% too narrow, by our tests."], "caution": "Some of these results are doubtful; see the notes after them.", "values": {"sites": {"Bi1": {"Vzz_1e21_V_per_m2": -73.0, "asymmetry": 0.4, "Vzz_axis": "towards a neighbouring O", "isotope": "209Bi", "quadrupole_coupling_size_MHz": 744, "highest_NQR_line_MHz": 122}, "Bi2": {"Vzz_1e21_V_per_m2": 19.3, "asymmetry": 0.79, "Vzz_axis": "towards a neighbouring O", "isotope": "209Bi", "quadrupole_coupling_size_MHz": 197, "highest_NQR_line_MHz": 31.1}, "Mg": {"Vzz_1e21_V_per_m2": -1.86, "asymmetry": 0.76, "isotope": "25Mg", "quadrupole_coupling_size_MHz": 8.93, "highest_NQR_line_MHz": 2.46}, "O1": {"Vzz_1e21_V_per_m2": -11.0, "asymmetry": 0.32, "isotope": "17O", "quadrupole_coupling_size_MHz": 6.8, "highest_NQR_line_MHz": 2.0}, "O2": {"Vzz_1e21_V_per_m2": 12.3, "asymmetry": 0.06, "isotope": "17O", "quadrupole_coupling_size_MHz": 7.64, "highest_NQR_line_MHz": 2.29}, "O3": {"Vzz_1e21_V_per_m2": 6.13, "asymmetry": 0.28, "isotope": "17O", "quadrupole_coupling_size_MHz": 3.79, "highest_NQR_line_MHz": 1.12}, "O4": {"Vzz_1e21_V_per_m2": 11.2, "asymmetry": 0.6, "isotope": "17O", "quadrupole_coupling_size_MHz": 6.91, "highest_NQR_line_MHz": 1.95}, "O5": {"Vzz_1e21_V_per_m2": 9.17, "asymmetry": 0.94, "isotope": "17O", "quadrupole_coupling_size_MHz": 5.68, "highest_NQR_line_MHz": 1.52}}}, "structure": {"cell": {"a": 5.355, "b": 11.277, "c": 8.261, "beta": 110.1}, "sites": [["Bi", "4e", 0.0388, 0.1382, 0.1122], ["Bi", "4e", 0.2299, 0.5864, 0.9639], ["Mg", "4e", 0.4158, 0.0936, 0.8558], ["O", "4e", -0.0151, 0.5795, 0.1239], ["O", "4e", 0.0473, 0.1652, 0.745], ["O", "4e", 0.253, -0.0108, 0.9885], ["O", "4e", 0.3524, 0.7414, 0.5371], ["O", "4e", 0.4906, 0.5181, 0.8388]], "relaxed_in": "r²SCAN", "starting_structure": "a calculated one from the Alexandria database"}, "ground_state": {"method": "r²SCAN", "program": "dft", "energy_above_hull_meV_per_atom": 97, "magnetic_order": "none"}, "notes_on_the_results": {"notes": ["By Löwdin's projections, Bi1's p orbital along the axis of Vzz holds 0.64 electrons, and the two across it 0.51 each on average; Bi2's p orbital along the axis of Vzz holds 0.57 electrons, and the two across it 0.56 each on average. These counts move charge from anions to cations, so they compare only between sites with like neighbours, and to about 0.03 electron. In our tests an imbalance of under 0.2 electron followed the gradient poorly.", "Where the asymmetry is near 1, Vzz's sign and axis say little.", "The remaining notes are on the crystal's structure and ground state.", "Another structure of this formula, one from the Materials Project in space group Pbca, lies 63 meV per atom below the crystal."]}, "run_times": {"this_property": ["r²SCAN single point with electric field gradients (32 atoms, 108 k-points, 800 eV cutoff): 42 s on 16 vCPUs (AMD EPYC).", "r²SCAN single point (32 atoms, 108 k-points): 26 s on 16 vCPUs (AMD EPYC).", "Together these used 18 vCPU-minutes."]}}